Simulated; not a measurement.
{"formula": "Sr3Rh3Si2", "space_group": "Pnma", "property": "plasma frequency and Fermi velocity", "method": {"name": "r²SCAN", "program": "The DFT code and BoltzTraP2 26.3.1", "known_error": "In our tests on 28 metals, its plasma frequencies missed the measured ones by 13% in the median and were mostly too high, most of all in the magnets Fe and FeSn, at 1.7 and 2.6 times the measured."}, "notes": ["BoltzTraP2 interpolated the bands from 2576 irreducible k-points. The sums over the Fermi surface are at 300 K, without spin–orbit coupling. The plasma frequency is Drude's, unscreened. All electrons are taken to have one mean free path λ, which isn't calculated. Correlations that make electrons heavier are left out."], "values": {"plasma_frequency_eV": 2.39, "rms_fermi_velocity_1e5_m_per_s": 3.06, "resistivity_times_mean_free_path_1e-16_ohm_m2": 28.9, "lowest_plasma_frequency_eV": 1.45, "highest_plasma_frequency_eV": 3.48, "resistivity_times_mean_free_path_along_best_axis_1e-16_ohm_m2": 14.7, "resistivity_times_mean_free_path_along_worst_axis_1e-16_ohm_m2": 63.2}, "structure": {"cell": {"a": 7.997, "b": 14.583, "c": 6.077}, "sites": [["Sr", "4c", 0.1677, 0.25, 0.096], ["Sr", "8d", 0.0197, 0.1096, 0.6351], ["Rh", "4c", 0.3243, 0.25, 0.5184], ["Rh", "8d", 0.1501, 0.0389, 0.1148], ["Si", "8d", 0.1354, 0.5908, 0.8737]], "relaxed_in": "r²SCAN", "starting_structure": "a calculated one from the Alexandria database"}, "ground_state": {"method": "r²SCAN", "program": "dft", "energy_above_hull_meV_per_atom": 47, "magnetic_order": "none"}, "notes_on_the_results": {"notes": ["The plasma frequency is 3.48 eV along b, 1.71 along c and 1.45 along a, with a root mean square of 2.39. On their own k-mesh, these sums have 0.52 states per eV and atom at the Fermi level.", "The resistivity times λ is 14.7 × 10⁻¹⁶ Ω m² along b, 50.4 along c and 63.2 along a, with a harmonic mean of 28.9."]}, "run_times": {"this_property": ["r²SCAN single point with band energies, 16 runs (32 atoms, 105 k-points): from 38 s (bands at 30 k-points) to 5.2 min (bands at 320 k-points) on 16 vCPUs (Intel Xeon), summing to 44 min.", "BoltzTraP2, band interpolation and Boltzmann transport, 6 runs (32 atoms, 12 bands): from 2 s (30 irreducible k-points) to 59 s (2,576 irreducible k-points) on 4 vCPUs (AMD EPYC), summing to 80 s.", "Together these used 12 vCPU-hours."]}}